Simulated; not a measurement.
{"material": "amorphous Ge₃₄As₁₅Se₅₁", "nominal_atomic_percent": {"As": 15.0, "Ge": 34.0, "Se": 51.0}, "how_its_cells_were_made": "A learned potential (a NEP) cooled 6 melts of about 100 atoms (starting temperature 1200 K) at 0.7 K/ps, under 0.3 GPa, and another, PET-MAD, annealed them. VASP, in r²SCAN+rVV10 without spin, then relaxed each glass's atoms and volume at 0 K. The melts were cooled under a load, which was chosen to bring six trial glasses near their measured densities. So fast a quench leaves more disorder than a real glass has, and the composition may really crystallise or unmix.", "cell": "Number 5 of 6. One cell's values scatter about the glass's.", "atoms_in_the_cell": {"As": 14, "Ge": 33, "Se": 49}, "structure": {"method": "A learned potential's quench, last relaxed in r²SCAN+rVV10 by our DFT code.", "cubic_cell_side_angstrom": 13.923, "positions_angstrom": {"As": [[5.09, 8.33, 5.13], [4.84, 10.78, 5.33], [7.03, 4.81, 5.31], [2.14, 0.03, 8.09], [9.91, 10.13, 0.12], [4.35, 2.9, 11.63], [8.12, 8.59, 13.28], [7.12, 4.55, 7.76], [0.16, 0.97, 7.02], [2.23, 12.95, 3.05], [5.95, 3.22, 1.72], [6.56, 10.54, 13.41], [5.38, 6.25, 7.76], [0.24, 1.13, 13.67]], "Ge": [[1.9, 11.79, 7.07], [12.32, 13.39, 6.15], [8.41, 3.24, 13.13], [6.71, 1.26, 4.9], [8.44, 8.31, 10.88], [0.54, 8.67, 6.68], [11.46, 3.76, 0.38], [11.28, 4.65, 10.68], [1.14, 11.48, 4.7], [5.22, 8.65, 2.7], [4.31, 2.24, 0.11], [5.18, 9.89, 11.48], [5.62, 13.4, 12.0], [4.03, 5.92, 9.99], [3.54, 2.52, 5.58], [0.77, 3.45, 10.9], [1.92, 2.87, 0.47], [13.7, 6.19, 4.3], [9.01, 6.24, 7.96], [7.54, 8.41, 4.75], [10.31, 6.83, 13.49], [2.08, 5.21, 7.4], [12.76, 0.78, 3.02], [0.15, 9.96, 13.68], [12.41, 5.59, 7.53], [8.7, 0.35, 7.52], [0.54, 13.34, 10.06], [0.84, 12.88, 0.92], [12.84, 3.3, 2.44], [3.13, 8.39, 0.41], [11.09, 10.38, 11.82], [11.0, 13.76, 9.72], [7.06, 11.61, 6.08]], "Se": [[3.88, 10.56, 7.5], [1.67, 1.03, 11.67], [1.19, 4.17, 2.34], [8.97, 5.96, 10.59], [12.86, 1.31, 9.24], [7.71, 12.3, 12.26], [3.83, 10.29, 1.68], [2.76, 3.73, 9.16], [10.73, 12.44, 7.72], [7.67, 1.73, 1.08], [7.49, 9.36, 2.56], [7.75, 13.13, 4.31], [6.34, 8.65, 9.73], [8.79, 6.39, 4.72], [12.68, 11.59, 4.68], [11.62, 12.74, 11.77], [5.71, 4.84, 11.43], [4.86, 1.79, 3.39], [10.52, 4.28, 7.46], [3.96, 5.14, 5.92], [1.12, 0.87, 4.14], [4.33, 11.94, 10.61], [0.18, 4.36, 6.24], [4.59, 6.77, 1.35], [11.19, 8.45, 1.22], [6.12, 1.44, 10.84], [9.98, 9.77, 9.81], [12.39, 5.5, 12.87], [9.09, 1.1, 9.91], [1.9, 11.51, 13.18], [8.71, 9.89, 6.17], [0.86, 7.95, 0.84], [5.27, 1.23, 6.76], [10.6, 1.99, 13.03], [9.43, 4.95, 1.01], [8.39, 2.92, 4.66], [1.92, 7.44, 8.19], [11.7, 5.01, 3.69], [1.45, 9.1, 4.5], [3.28, 8.49, 11.97], [12.32, 7.59, 6.12], [12.82, 11.45, 1.13], [12.98, 6.21, 9.69], [4.51, 13.77, 0.17], [1.95, 4.61, 12.73], [7.1, 12.55, 8.21], [0.17, 10.5, 8.14], [11.3, 1.23, 4.96], [13.09, 9.13, 11.7]]}}, "density": {"method": "The volume that VASP's r²SCAN+rVV10 gave after the learned potential's quench.", "known_error": "It was about 4% under the measured density in 32 chalcogenide glasses and films.", "g_per_cm3": 4.5}, "thermal_conductivity": {"method": "Calculated by the harmonic theory of Allen and Feldman, in r²SCAN+rVV10 without spin, by our plane-wave PAW DFT code. That relaxed the cell's atoms again at its volume, to 0.003 eV/Å, and found its force constants by perturbation theory, at 300 eV and Γ. They were interpolated to 4×4×4 wavevectors, with the long-ranged forces of the Born charges. A mode's diffusivity sums its couplings to the others by the heat flux, and we gave that sum's delta function a Gaussian's standard deviation of 0.45 meV, which is four spacings of the lower half of the modes. The modes have Bose–Einstein statistics, and the structure is frozen at every temperature. Anharmonicity, the long free paths of sound waves, any electrons' heat and a film's interfaces are left out.", "known_error": "It usually reads low, and it failed its check on changes. For about 35 chalcogenide glasses and films at room temperature, it gave a median of about 0.75 of the measured value, and 0.6 to 1.15 for eight in ten. Most bulk selenides read about 0.7, as did Ge₂Sb₂Te₅, the best-measured film, while one laboratory's films and two Te-rich glasses mostly read high. It followed the changes among bulk Ge–Ga–Se glasses, but among like tellurides it did worse than assuming none. Other temperatures are unchecked, and many such glasses soften or crystallise below 600 K.", "at_300_k_w_per_m_k": 0.164, "along_x_y_and_z_at_300_k_w_per_m_k": [0.177, 0.152, 0.163], "by_temperature_w_per_m_k": {"100 K": 0.145, "150 K": 0.156, "200 K": 0.16, "250 K": 0.162, "300 K": 0.164, "400 K": 0.165, "500 K": 0.166, "600 K": 0.166}}, "dielectric_response": {"method": "Perturbation theory in r²SCAN+rVV10 by our DFT code, on one shifted k-point, with the ions' part from the harmonic modes at Γ. One soft mode can dominate that part in a cell.", "known_error": "These weren't checked against measurements, and defect levels in a quenched cell's gap can inflate them. In 99 chalcogenide cells the electronic constant was a median 6% above that of a method in VASP, and the static one 9%.", "electronic_dielectric_constant": 8.69, "static_dielectric_constant": 12.7, "mean_born_charges_e": {"As": 0.32, "Ge": 2.12, "Se": -1.52}}, "run_times": ["r²SCAN+rVV10 relaxation, perturbation theory with a field and Allen–Feldman sums in our DFT code (96 atoms): 702 s on 16 vCPUs (AMD EPYC)."]}